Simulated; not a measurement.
{"formula": "YAg5Cl8", "space_group": "I-4", "property": "electric field gradients and quadrupole couplings", "method": {"name": "r²SCAN", "program": "dft", "known_error": "In our tests on 74 crystals, 83 quadrupole couplings of various elements lay typically 10% from the measured ones, and within 25% four times in five, though small ones can be far off."}, "notes": ["The gradients are for atoms at rest. Vzz is the tensor's principal value of largest size. A coupling is the size of eQVzz/h, for the isotope's tabulated quadrupole moment Q (Stone, IAEA, INDC(NDS)-0833, 2021). A site's number counts its element's sites in the structure's order.", "The remaining notes are on the crystal's structure and ground state.", "r²SCAN puts Cu's and Ag's filled d levels too high, so such a compound's gap is typically 1 to 2 eV too narrow, and can close."], "values": {"sites": {"Ag1": {"Vzz_1e21_V_per_m2": 10.9, "asymmetry": 0.0}, "Ag2": {"Vzz_1e21_V_per_m2": 8.7, "asymmetry": 0.2}, "Y": {"Vzz_1e21_V_per_m2": 6.57, "asymmetry": 0.0}, "Cl1": {"Vzz_1e21_V_per_m2": 5.32, "asymmetry": 0.41, "Vzz_axis": "at 25° to its shortest bond (to Ag)", "isotope": "35Cl", "quadrupole_coupling_size_MHz": 10.5, "highest_NQR_line_MHz": 5.4}, "Cl2": {"Vzz_1e21_V_per_m2": -3.62, "asymmetry": 0.51, "Vzz_axis": "at 79° to its shortest bond (to Ag)", "isotope": "35Cl", "quadrupole_coupling_size_MHz": 7.14, "highest_NQR_line_MHz": 3.73}}}, "structure": {"cell": {"a": 8.647, "c": 8.264}, "sites": [["Ag", "2a", 0, 0, 0], ["Ag", "8g", 0.1267, 0.2496, 0.6559], ["Y", "2c", 0, 0.5, 0.25], ["Cl", "8g", 0.0289, 0.3064, 0.9522], ["Cl", "8g", 0.0448, 0.2062, 0.3387]], "relaxed_in": "r²SCAN", "starting_structure": "a calculated one from the Alexandria database"}, "ground_state": {"method": "r²SCAN", "program": "dft", "energy_above_hull_meV_per_atom": 31, "magnetic_order": "none"}, "notes_on_the_results": {"notes": ["By Löwdin's projections, Cl1's p orbital along the axis of Vzz holds 1.81 electrons, and the two across it 1.88 each on average; Cl2's p orbital along the axis of Vzz holds 1.88 electrons, and the two across it 1.83 each on average. These counts move charge from anions to cations, so they compare only between sites with like neighbours, and to about 0.03 electron. In our tests an imbalance of under 0.2 electron followed the gradient poorly."]}, "run_times": {"this_property": ["r²SCAN single point with electric field gradients (14 atoms, 5×5×5 k-mesh): 27 s on 4 vCPUs (Intel Xeon).", "r²SCAN single point (14 atoms, 5×5×5 k-mesh): 40 s on 4 vCPUs (Intel Xeon).", "Together these used 4.5 vCPU-minutes."]}}